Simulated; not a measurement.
{"formula": "RbSbF5", "space_group": "P1", "property": "orbital make-up of the electronic states", "method": {"name": "r²SCAN, with Löwdin's projections of the states", "program": "our DFT code", "known_error": "In our tests on 61 crystals, our DFT code and VASP agreed within 0.05 eV on a centre and 1 point on a share nine times in ten, but another choice of orbitals often changes a share by 10 to 60% of itself, and typically moves a centre by 0.1 eV, or by 0.3 for an early metal's d and 0.7 for a metal's p."}, "notes": ["Our DFT code projects the states on free atoms' orbitals, made orthogonal by Löwdin's method, and our own script averages over energy, so counts and shares are approximate.", "A shell's centre is the mean energy of the middle 80% of its filled states, over all its element's atoms, and its marks are the means around their 10% and 90% points. Its count includes its share of the bonds, so a formally empty shell has one too.", "What a shell has below the lowest energy that is counted, as in the 2s bands of N, O and F, is left out, so its count can be short.", "Energies are from the valence-band top, and states are counted down to −12 eV, or −17 for Rb 4p and Sb 5s. A shell may have gaps between its marks, so its centre is a mean and needn't be a level. Weight in a distant band can pull a mark far out, and the centre too.", "The shares of the highest filled and the lowest empty state are means over any states that are degenerate with them. Those within 0.3 eV can differ, since a flatter band nearby can outweigh that state.", "The rest of the states lies in shells that aren't named, such as most elements' outer s, or in no orbital, as between the atoms. Most metals' empty p shells aren't projected on, so their neighbours' counts and shares take in part of that weight.", "These states are calculated without spin–orbit coupling, which would split Rb 4p and Sb 5p.", "The remaining notes are on the crystal's structure and ground state.", "The gap of a halide in r²SCAN is typically 25 to 35% too narrow, by our tests."], "caution": "The crystal's structure or ground state is in some doubt; see the notes after the results.", "structure": {"cell": {"a": 5.039, "b": 5.391, "c": 10.224, "alpha": 113.08, "beta": 96.23, "gamma": 84.61}, "sites": [["Rb", "1a", 0, 0, 0], ["Rb", "1a", 0.0708, 0.4983, 0.4701], ["Sb", "1a", 0.5011, 0.6737, 0.212], ["Sb", "1a", 0.535, 0.2656, 0.7455], ["F", "1a", 0.1697, 0.496, 0.1864], ["F", "1a", 0.2324, 1.0932, 0.6328], ["F", "1a", 0.3371, 0.6036, 0.793], ["F", "1a", 0.2301, 0.9952, 0.2734], ["F", "1a", 0.4156, 0.2292, 0.9076], ["F", "1a", 0.6546, 0.3167, 0.5895], ["F", "1a", 0.5565, 0.7505, 0.4136], ["F", "1a", 0.7387, -0.0644, 0.7093], ["F", "1a", 0.6604, 1.307, 0.2037], ["F", "1a", 0.8282, 0.4478, 0.8679]], "relaxed_in": "r²SCAN", "starting_structure": "a calculated one from the Alexandria database"}, "values": {"filled_shells": {"Rb 4p": {"electrons_per_atom": 6.0, "centre_eV": -8.21, "lower_mark_eV": -8.4, "upper_mark_eV": -7.9}, "Sb 5s": {"electrons_per_atom": 1.1, "centre_eV": -6.32, "lower_mark_eV": -9.3, "upper_mark_eV": -0.1}, "Sb 5p": {"electrons_per_atom": 1.0, "centre_eV": -4.35, "lower_mark_eV": -6.1, "upper_mark_eV": -0.4}, "F 2p": {"electrons_per_atom": 5.6, "centre_eV": -3.51, "lower_mark_eV": -5.8, "upper_mark_eV": -1.9}}, "shares_within_0.3_eV_of_the_valence_band_top_percent": {"F 2p": 52, "Sb 5s": 27, "Sb 5p": 17, "the rest": 3}, "shares_within_0.3_eV_of_the_conduction_band_bottom_percent": {"Sb 5s": 43, "F 2p": 33, "Sb 5p": 2, "the rest": 22}, "shares_of_the_highest_filled_state_percent": {"F 2p": 51, "Sb 5s": 30, "Sb 5p": 17, "the rest": 2}, "shares_of_the_lowest_empty_state_percent": {"Sb 5s": 37, "F 2p": 31, "Sb 5p": 3, "the rest": 30}}, "ground_state": {"method": "r²SCAN", "program": "our DFT code", "energy_above_hull_meV_per_atom": 29, "magnetic_order": "none"}, "notes_on_the_results": {"notes": ["The highest energy at which Rb 4p holds most of the states is −8.04 eV, and the next band begins 0.30 eV above that.", "The remaining notes are on the crystal's structure and ground state.", "The crystal's relaxation moved far from the starting structure."]}, "run_times": {"this_property": ["Our DFT code, r²SCAN single point with density of states (14 atoms, 75 k-points, 726-point k-mesh for the density of states): 65 s on 16 vCPUs (Intel Xeon)."]}}